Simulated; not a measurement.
{"material": "Pnma LaScO₃(001) on Fm-3m Au(110)", "what": "A dielectric film's permittivity, and the inverse capacitance of its ideal interface, calculated in r²SCAN+rVV10", "check_against_measurements": "The interface capacitance from this method failed its check against measurements, so it is only an ideal, abrupt interface's and shouldn't be taken for a real device's. On six measured capacitors it did worse than guessing, being about 60 m²/F too low for two of amorphous Al₂O₃, for which sapphire stood in, and from 7 too low to 9 too high for the others. The permittivities were far better than guessing, but also missed the bars that were set beforehand: the static one through a few crystals with soft modes, and the electronic one narrowly.", "cell": {"method": "Both lattices are from r²SCAN+rVV10 in VASP, and the electrode is strained to fit the film. This is the pair's smallest fit, whose faces needn't be those that would grow. The learned potential PET-MAD, with D3's dispersion, relaxed 32 placings and chose the endings and how the two lie. r²SCAN+rVV10 in our DFT code then relaxed the stack to 0.01 eV/Å, within any symmetry that it nearly had, and with the electrode's last 3 Å held where that potential left it. The DFT runs have no spin. It wasn't searched for unstable modes, and nothing tests whether the two would react.", "film": {"bulk_lattice_lengths_A": [5.786, 8.083, 5.672], "atoms": 90, "thickness_between_outer_atoms_A": 24.3, "plane_at_the_interface_before_relaxing": "2 O"}, "electrode": {"bulk_lattice_lengths_A": [4.112, 4.112, 4.112], "atoms": 28, "thickness_between_outer_atoms_A": 8.7, "plane_at_the_interface_before_relaxing": "4 Au", "strain_in_the_plane": "−0.5% and −1.7%"}, "shortest_distance_across": "2.14 Å, from the electrode's Au to the film's O"}, "definitions": "The permittivity is along the film's normal. For a film of thickness t, 1/C per area is t/(ε ε₀) plus this one interface's inverse capacitance, and a capacitor's other interface adds its own. t counts from where the film would begin if all its atoms had the density of its middle, and each Å by which that plane is moved into the film adds 11.29/ε m²/F. A negative value only means that the film acts thinner than t. The added oxide thickness is the same quantity in Å of SiO₂. The electrode's imperfect screening is included. A small part of that, the Fermi level's rise within its bands, was worked out from its levels outside the program. Here t counts from 1.41 Å above the electrode's highest atom. Our DFT code's own output counts t from the input's dielectric_boundary, midway between the two sides, and lacks that small part, so it prints another value.", "with_relaxed_ions": {"method": "r²SCAN+rVV10, on 5×3 k-points with 0.15 eV of Gaussian smearing. A charged sheet over the film draws in 3×10¹² electrons per cm², and the values come from a straight line through the potential's change in the film. The ions relax in its field, at 0 K, with the film free along its normal and in shear but clamped in its plane. Constant forces cancel those that the first relaxation left.", "program": "Our DFT code (PAW, 500 eV)", "known_error": "The permittivity was a median of 4% from measurements at room temperature, on 39 crystals, but four of the five measured above 30 came out 18 to 110% too high. The inverse capacitance failed its check, and in trials on about 40 stacks a thicker film, a tighter relaxation or an electrode's finer k-mesh moved it by up to 0.8 m²/F, but for one that then fell into another structure.", "warnings": ["Some of these results are doubtful; see the notes after them."], "errors_from_the_lines_bend_and_any_leak_alone": {"permittivity": 0.4, "inverse_capacitance_m2_per_F": 0.06}, "static_permittivity": 29.8, "inverse_interface_capacitance_m2_per_F": 0.9, "added_oxide_thickness_A": 0.3, "notes_on_the_results": {"warnings": ["The gate stack's results may be inaccurate because the permittivity varies by 1.2% near the middle of the film. Use a thicker film of one material."]}}, "with_frozen_ions": {"method": "r²SCAN+rVV10, on 5×3 k-points with 0.15 eV of Gaussian smearing. A charged sheet over the film draws in 3×10¹² electrons per cm², and the values come from a straight line through the potential's change in the film. The ions are frozen.", "program": "Our DFT code (PAW, 500 eV)", "known_error": "The permittivity was 5% too high on average, against 36 measured crystals. This inverse capacitance wasn't compared with measurements. A k-mesh twice as fine moved it by up to 0.3 m²/F on ten electrodes. VASP repeated it within 0.5 on five of the six stacks that had a value in both codes.", "errors_from_the_lines_bend_and_any_leak_alone": {"permittivity": 0.002, "inverse_capacitance_m2_per_F": 0.01}, "electronic_permittivity": 4.73, "inverse_interface_capacitance_m2_per_F": 1.6, "added_oxide_thickness_A": 0.6}, "bulk_crystal": {"method": "The dielectric response of the film's bulk crystal in r²SCAN+rVV10, along the film's normal, at 0 K and in a fixed cell", "program": "our DFT code", "known_error": "Against measurements, the electronic value was 5% too high on average (41 crystals). The static one was a median of 5% off (43), but up to 60% too high where a mode is soft, and over three times too high in rutile.", "pressure_at_this_lattice_GPa": -0.8, "static_permittivity": 29.9, "electronic_permittivity": 4.74}, "structure": {"about": "As relaxed above. The first 90 atoms are the film's.", "cell_in_the_plane_A": [[5.786, 0.0], [0.0, 8.083]], "symbols": "O O O La Sc Sc La O O O O O O La Sc Sc La O O O O O O La Sc Sc La O O O O O O La Sc Sc La O O O O O O La Sc Sc La O O O O O O La Sc Sc La O O O O O O La Sc Sc La O O O O O O La Sc Sc La O O O O O O La Sc Sc La O O O Au Au Au Au Au Au Au Au Au Au Au Au Au Au Au Au Au Au Au Au Au Au Au Au Au Au Au Au", "positions_A": "2.12 3.98 41.01; 2.12 0.08 41.01; -0.22 6.07 40.71; 3.13 2.03 40.19; 0.30 8.02 40.15; 0.30 4.13 40.15; 3.15 6.07 40.37; 5.68 2.03 40.00; 4.20 4.35 39.00; 4.20 7.80 39.00; 1.16 4.40 38.39; 1.16 7.74 38.39; 2.70 2.03 37.92; 5.58 6.07 37.37; 2.95 8.09 37.35; 2.95 4.06 37.35; 0.25 2.03 37.34; 3.13 6.07 36.81; 4.63 3.60 36.17; 4.63 0.47 36.17; 1.75 3.63 35.67; 1.75 0.44 35.67; 0.22 6.07 35.05; 3.18 2.03 34.57; 0.05 0.03 34.51; 0.05 4.04 34.51; 2.68 6.07 34.44; 5.66 2.03 33.94; 4.12 4.48 33.36; 4.12 7.67 33.36; 1.23 4.47 32.84; 1.23 7.67 32.84; 2.76 2.03 32.22; 5.58 6.07 31.75; 2.94 0.01 31.68; 2.94 4.05 31.68; 0.31 2.03 31.61; 3.12 6.07 31.13; 4.66 3.64 30.53; 4.66 0.42 30.53; 1.76 3.64 30.00; 1.76 0.42 30.00; 0.23 6.07 29.40; 3.20 2.03 28.92; 0.05 0.01 28.85; 0.05 4.06 28.85; 2.69 6.07 28.79; 5.66 2.03 28.31; 4.12 4.47 27.69; 4.12 7.68 27.69; 1.23 4.47 27.17; 1.23 7.67 27.17; 2.76 2.03 26.58; 5.58 6.07 26.08; 2.94 0.01 26.02; 2.94 4.05 26.02; 0.30 2.03 25.96; 3.12 6.07 25.48; 4.65 3.63 24.86; 4.65 0.44 24.86; 1.75 3.62 24.35; 1.75 0.44 24.35; 0.23 6.07 23.72; 3.19 2.03 23.25; 0.05 0.02 23.19; 0.05 4.04 23.19; 2.69 6.07 23.13; 5.65 2.03 22.62; 4.10 4.47 22.06; 4.10 7.67 22.06; 1.25 4.45 21.52; 1.25 7.70 21.52; 2.79 2.03 20.86; 5.58 6.07 20.45; 2.95 0.02 20.36; 2.95 4.05 20.36; 0.33 2.03 20.28; 3.08 6.07 19.82; 4.81 3.85 19.40; 4.81 0.21 19.40; 1.82 3.66 18.59; 1.82 0.41 18.59; 0.30 6.07 17.92; 3.04 2.03 17.26; 5.73 0.04 17.64; 5.73 4.02 17.64; 2.69 6.07 17.53; 5.54 2.03 17.38; 3.91 4.25 16.74; 3.91 7.90 16.74; 4.19 0.01 6.00; 5.63 6.07 7.32; 4.19 0.01 8.89; 5.63 6.07 10.32; 4.18 0.03 11.83; 5.66 6.07 13.26; 4.20 -0.03 14.62; 4.19 4.05 6.00; 5.63 2.03 7.32; 4.19 4.05 8.89; 5.63 2.03 10.31; 4.18 4.04 11.83; 5.64 2.03 13.32; 4.20 4.09 14.62; 1.30 0.01 6.00; 2.74 6.07 7.32; 1.29 0.01 8.89; 2.74 6.07 10.32; 1.29 0.03 11.77; 2.70 6.07 13.26; 1.27 -0.01 14.71; 1.30 4.05 6.00; 2.74 2.03 7.32; 1.29 4.05 8.89; 2.74 2.03 10.33; 1.29 4.03 11.77; 2.70 2.03 13.36; 1.27 4.07 14.71"}, "run_times": ["structure search with the learned potential PET-MAD and D3 (118 atoms): 313 s on 16 vCPUs (AMD EPYC).", "r²SCAN+rVV10 relaxation of the stack in our DFT code (118 atoms): 450 s on 16 vCPUs (AMD EPYC).", "r²SCAN+rVV10 gating of the stack with frozen ions in our DFT code (118 atoms): 471 s on 16 vCPUs (AMD EPYC).", "r²SCAN+rVV10 gating of the stack with relaxed ions in our DFT code (118 atoms): 1,598 s on 32 vCPUs (AMD EPYC).", "r²SCAN+rVV10 dielectric response of the bulk crystal in our DFT code (20 atoms): 153 s on 16 vCPUs (AMD EPYC)."]}